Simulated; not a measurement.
{"formula": "Rb4La3USe8", "space_group": "R-3m", "property": "band gap", "method": {"name": "HSE06, without phonons or spin–orbit coupling", "program": "dft", "known_error": "We have no test on such magnets, and in our tests on four magnetic dioxides of actinides HSE06 missed the measured gap by 0.3 eV on average."}, "notes": ["Spin–orbit coupling, which is left out, splits a partly filled f shell, and may change this gap markedly.", "The remaining notes are on the crystal's structure and ground state.", "A partly filled 5f shell has several states in r²SCAN, and a calculation can end in one that is up to 0.1 eV per atom above the lowest, with another gap and another ranking of the magnetic orders.", "The ground state's moments on uranium are the spins alone, without the orbital moments that spin–orbit coupling brings. The real moments on uranium, and their order, may be quite different, or they may vanish.", "r²SCAN puts the filled 5f levels of uranium too high and the empty ones too low, so the real gap may be much wider than r²SCAN's.", "r²SCAN+rVV10 can choose the wrong magnetic order, or give one to a crystal that really has none."], "caution": "The crystal's structure or ground state is in some doubt; see the notes after the results.", "values": {"band_gap_eV": 1.31, "gap_type": null, "least_direct_gap_eV": null, "band_gap_with_spin_orbit_eV": null}, "structure": {"cell": {"a": 8.822, "c": 23.681}, "sites": [["Rb", "3a", 0, 0, 0], ["Rb", "9e", 0.5, 0, 0], ["La", "9d", 0.5, 0, 0.5], ["U", "3b", 0, 0, 0.5], ["Se", "6c", 0, 0, 0.2353], ["Se", "18h", 0.1642, 0.8358, 0.568]], "relaxed_in": "r²SCAN+rVV10", "starting_structure": "a calculated one from the Alexandria database"}, "ground_state": {"method": "r²SCAN+rVV10", "program": "dft", "energy_above_hull_meV_per_atom": 1, "band_gap_eV": 0.45, "band_gap_with_spin_orbit_eV": 0.4, "magnetic_order": "antiferromagnetic", "kind_of_order_is_decided_in_this_method": false}, "notes_on_the_results": {"notes": ["Whether the gap is direct is left open, since the calculated cell, of 32 atoms, is nearly 8 copies of a smaller one, whose bands it folds together.", "HSE06 with spin–orbit coupling isn't set up here for magnets. The change that the coupling makes in r²SCAN+rVV10 would leave a gap of 1.26 eV, but what it does to this partly filled shell there needn't hold in HSE06.", "The remaining notes are on the crystal's structure and ground state.", "The magnetic order is undecided, since the orders that were compared may have ended in different structures or states.", "The ground state's band edges weren't searched for again with spin–orbit coupling, so its gap with that may be too wide."]}, "run_times": {"this_property": ["HSE06 single point with band energies, 2 runs (32 atoms, 4 k-points, bands at 3 k-points, spin-polarised): 20 to 27 min each on 32 vCPUs (Intel Xeon).", "PBEsol+U single point, 2 runs (32 atoms, 3 k-points, spin-polarised): 40 s to 3.2 min each on 4 vCPUs (Intel Xeon).", "PBEsol+U single point (32 atoms, 3 k-points, spin-polarised): 3.9 min on 16 vCPUs (AMD EPYC).", "PBEsol+U search for the lowest filling of the orbitals (32 atoms, 3 k-points, spin-polarised, light settings): 16 min on 4 vCPUs (Intel Xeon).", "Together these used 28 vCPU-hours."]}}